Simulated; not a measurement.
{"formula": "K2Ni(H2P2O7)2·2H2O", "space_group": "P-1", "property": "relaxed structure and formation energy", "method": {"name": "r²SCAN+U (U = 2.4 eV on Ni)", "program": "dft", "known_error": "On oxides and halides with a U in our tests, it missed measured formation enthalpies by 0.03 eV per atom and volumes by 1% on average. Its competing phases and elements may have used any of our builds. Put on one zero, their energies agreed within 0.13 meV per atom in nine of ten, but about one magnetic run in fifty ended in another state."}, "notes": ["The hull is built from a list of measured and predicted phases of these elements, in the same method. Most of those were relaxed by a learned potential and then loosely by DFT, which in a few left the potential's cell as it was.", "The energies of the metals with a U, and of O₂, F₂ and Cl₂, each have a shift that is fitted to measured formation enthalpies.", "The formation energy leaves out zero-point energy, which matters with so much hydrogen.", "A label such as H1 counts that element's sites, in the structure's order.", "The formation energy is relative to bcc K, Ni's fitted energy, H₂ molecules, black P (measured enthalpies usually start from red P or else from white P, which lies higher) and O₂'s fitted energy.", "Our list of phases has no other structure of this formula, so none was compared.", "In our tests on oxides of divalent Mn or Ni, the gap in r²SCAN with a U was mostly too narrow, by up to 1.8 eV.", "r²SCAN+U can choose the wrong magnetic order, or give one to a crystal that really has none."], "caution": "Some of these results are doubtful; see the notes after them.", "values": {"formation_energy_eV_per_atom": -1.923, "energy_above_hull_meV_per_atom": 0, "band_gap_eV": 5.1, "gap_is_direct": false, "least_direct_gap_eV": 5.13, "density_g_per_cm3": 2.47, "volume_Å3_per_atom": 11.38, "magnetic_order": "ferromagnetic", "kind_of_order_is_decided_in_this_method": false, "net_moment_μB_per_formula_unit": 2.0, "dimensions_of_bonding": 3, "is_polar": false, "nearest_neighbours_Å": {"H–O": 0.98, "P–O": 1.5, "Ni–O": 2.06, "K–O": 2.76}, "neighbours": {"K": "10 O at 2.76 to 3.40 Å [2 more O at 3.87 to 3.95 Å]", "Ni": "6 O (4 at 2.06 and 2 at 2.07 Å) [NiO₆ octahedron, angles 87 to 93°]", "H1": "1 O at 0.98 Å, facing 1 O at 1.78 Å (O–H···O 175°)", "H2 and H3": "1 O at 0.98 to 1.03 Å, facing 1 O at 1.50 to 1.74 Å (O–H···O 172 to 173°)", "H4": "1 O at 1.02 Å, facing 1 O at 1.49 Å (O–H···O 176°)", "P1 and P2": "4 O at 1.50 to 1.61 Å", "O1": "2 H at 0.98 Å (106° apart), 1 Ni at 2.07 Å and 1 K at 2.91 Å", "O2": "2 P at 1.61 Å (129° apart) and 1 K at 3.40 Å", "O3": "1 P at 1.50 Å, 1 Ni at 2.06 Å (P–O–Ni 133°) and 2 K at 2.76 and 3.15 Å", "O4": "1 P at 1.50 Å, 1 Ni at 2.06 Å (P–O–Ni 130°) and 1 K at 2.91 Å", "O5": "1 H at 1.50 Å (bonded to another atom), 1 P at 1.51 Å and 1 K at 2.91 Å", "O6": "1 H at 1.49 Å (bonded to another atom), 1 P at 1.50 Å and 1 K at 3.32 Å", "O7 and O8": "1 H at 1.02 to 1.03 Å, 1 P at 1.56 to 1.57 Å and 1 K at 2.76 to 2.85 Å"}, "shortest_distances_of_other_pairs_Å": {"K–P": 3.54, "K–Ni": 3.58}, "lowest_mixture_of_other_formulas": [{"formula": "KH2PO4", "space_group": "Fdd2", "share_of_atoms": 0.387, "formation_energy_eV_per_atom": -2.038, "structure_is_from": "the Materials Project"}, {"formula": "K(H3PO4)(H2PO4)", "space_group": "P2_1/c", "share_of_atoms": 0.258, "formation_energy_eV_per_atom": -1.868, "structure_is_from": "the Materials Project"}, {"formula": "NiH2P2O7", "space_group": "P2_1/c", "share_of_atoms": 0.194, "formation_energy_eV_per_atom": -1.957}, {"formula": "NiHPO4·H2O", "space_group": "R-3", "share_of_atoms": 0.161, "formation_energy_eV_per_atom": -1.672, "structure_is_by_analogy": true}], "energy_above_that_mixture_meV_per_atom": -3}, "measured": ["Measured at an unlisted temperature: a = 6.855 Å, b = 7.312 Å, c = 7.561 Å, α = 81.01°, β = 72.30° and γ = 83.69° (Acta Crystallographica E, 2003; COD 2203123). The relaxed volume is 0.8% smaller. In the measured cell, the relaxed fractional coordinates put every atom but H within 0.07 Å of its measured place, and every H within 0.26 Å. A measured place of H is often rough, above all where it was found with X-rays, which hardly see H and put it too near the atom that it is bonded to.", "Measured: volume 11.48 Å³/atom (293 K, diffraction)."], "structure": {"cell": {"a": 6.833, "b": 7.327, "c": 7.521, "alpha": 80.52, "beta": 72.33, "gamma": 83.08}, "sites": [["K", "2i", 0.3889, 0.7633, 0.201], ["Ni", "1a", 0, 0, 0], ["H", "2i", 0.114, 0.3113, 0.7875], ["H", "2i", 0.1276, 0.1712, 0.6461], ["H", "2i", 0.2509, 0.4536, 0.0328], ["H", "2i", 0.4449, 0.2249, 0.4276], ["P", "2i", 0.1761, 0.2231, 0.2553], ["P", "2i", 0.252, 0.6884, 0.7402], ["O", "2i", 0.0485, 0.2062, 0.7699], ["O", "2i", 0.0655, 0.7339, 0.6463], ["O", "2i", 0.2046, 0.1052, 0.1023], ["O", "2i", 0.244, 0.8278, 0.8682], ["O", "2i", 0.243, 0.4887, 0.8326], ["O", "2i", 0.2631, 0.1411, 0.4143], ["O", "2i", 0.266, 0.4158, 0.1661], ["O", "2i", 0.4374, 0.71, 0.5581]], "relaxed_in": "r²SCAN+U (U = 2.4 eV on Ni)", "before_relaxation": {"source": "a measured one from the Crystallography Open Database", "space_group": "P-1", "cell": {"a": 6.855, "b": 7.312, "c": 7.561, "alpha": 81.01, "beta": 72.3, "gamma": 83.69}, "sites": [["K", "2i", 0.3919, 0.7676, 0.2031], ["Ni", "1a", 0, 0, 0], ["H", "2i", 0.096, 0.292, 0.786], ["H", "2i", 0.108, 0.174, 0.674], ["H", "2i", 0.252, 0.446, 0.065], ["H", "2i", 0.479, 0.23, 0.432], ["P", "2i", 0.1732, 0.2274, 0.2533], ["P", "2i", 0.2533, 0.6908, 0.7406], ["O", "2i", 0.0489, 0.2052, 0.7727], ["O", "2i", 0.0669, 0.731, 0.65], ["O", "2i", 0.2017, 0.108, 0.1027], ["O", "2i", 0.2435, 0.8319, 0.8681], ["O", "2i", 0.2472, 0.4933, 0.8329], ["O", "2i", 0.2576, 0.1472, 0.4114], ["O", "2i", 0.2629, 0.4187, 0.1667], ["O", "2i", 0.434, 0.7145, 0.5597]]}}, "notes_on_the_results": {"notes": ["DFT reaches this structure both by itself and after a learned potential has taken the relaxation's first steps. No distortion of lower symmetry was looked for, except any that an order of spins or orbitals brings, so the crystal may be unstable against one.", "Another state ties with parallel spins, which are shown by convention.", "The lowest orders that were compared lie within 1 meV per magnetic atom of each other, so in this method the crystal would order only below about 10 K, if at all, unless other pairs of spins couple more strongly.", "Through its 6 O, Ni shares corners with 4 P. Through its 4 O, each P shares corners with 1 Ni and 1 P (P–O–P 129°). That count leaves out K.", "The relaxed crystal is itself among the listed phases, and the Materials Project or the COD lists a sample in its space group.", "The magnetic order is undecided, since the lowest states are too close to rank with confidence.", "Occupations of the d shells' natural orbitals, out of 1 for each spin, with U = 2.4 eV on Ni: Ni, majority 1.00 × 4, 0.99 and minority 1.00 × 3, 0.12, 0.11.", "The band gap runs from the top of the valence bands at the zone-boundary point k = (0.5, 0, 0) in the majority spin to the bottom of the conduction bands at the zone-boundary point k = (0.5, 0.5, 0) in the other. The least direct gap within one spin lies at the zone-boundary point k = (0.5, 0, 0). Here k is in the reciprocal axes of the conventional cell."]}, "run_times": {"relaxation_and_ground_state": ["The learned potential PET-OMat, first guess at the structure, which DFT may not use (31 atoms): 12 s on 4 vCPUs (Intel Xeon).", "r²SCAN+U single point, 20 runs: from 7 s (31 atoms, 36 k-points, light settings) to 65 s (62 atoms, 72 k-points, spin-polarised) on 16 vCPUs, summing to 6.2 min.", "r²SCAN+U relaxation, 2 runs (31 atoms, spin-polarised): 32 s (36 k-points, 10 steps) and 36 s (3×3×3 k-mesh, 13 steps) on 16 vCPUs (AMD EPYC).", "r²SCAN+U single point with band energies, 2 runs (31 atoms, 144 k-points, spin-polarised): 48 s (bands at 59 k-points) and 67 s (bands at 140 k-points) on 16 vCPUs (AMD EPYC).", "Together these used 2.5 vCPU-hours."]}}